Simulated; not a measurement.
{"fragment": "C", "formula": "C", "face": "γ-TiAl(110)", "about": "Part of a network of reactions for the thermal atomic layer deposition of TiAl on itself. The slab was cut from the crystal at rev-vdW-DF2's lattice (a = 2.808, c = 4.064 Å), and is 8.4 Å thick, with its lowest 57% of atoms held and Al outermost. Its indices are those of the usual four-atom cell, whose a is √2 times that one. In rev-vdW-DF2 it had the lowest surface energy, by only 1 to 3%, of 8 endings of 5 low-index faces that aren't polar, each in its smallest cell, at chemical potentials midway between those of the film's equilibria with its two neighbouring solids. In rev-vdW-DF2's tests of this slab with Cl, CO and an adatom, a finer k-mesh than the energies' moved an energy of adsorption by up to 0.02 eV (1.3%), a wider cell (where the site was the same) by 0.02 eV (1.4%), and more held layers by 0.09 eV (6.0%), where the percentages are of those energies' mean size. The film is taken to be this form of the crystal, though it may grow in another, or be amorphous. The clean slab has no moment in rev-vdW-DF2, but r²SCAN+rVV10 has a magnetic state that is 5 meV an atom lower, which isn't used.", "method": "Plane-wave PAW DFT. rev-vdW-DF2 made the structures and vibrations, from starts that learned potentials proposed, and r²SCAN+rVV10, optB88-vdW and RPBE are single points on those structures. optB88-vdW is close kin to rev-vdW-DF2, so their agreement shows little, and RPBE has no dispersion, so it binds large fragments too weakly. A star marks what is adsorbed. Each fragment is alone in its cell on a clean face, where a film that grows is crowded and rough. Energies are electronic, with no zero-point energy unless they say so. The slab is Al48Ti36, with its lowest 48 atoms held, in a cell of 1.37 nm² by 22.5 Å, with a dipole correction. Its k-mesh is 2×2 shifted for structures and 3×3 for energies, which are extrapolated from a Gaussian smearing of 0.2 eV. Each energy had a search for lower electronic states. rev-vdW-DF2's also tested for a magnet, and the other methods have spin only where it found one. Free molecules and solids were relaxed in rev-vdW-DF2 too, in cells and meshes of their own, and each method has one cutoff for them and the slab. Atoms count as bonded within 1.22 times the sum of their covalent radii plus 0.1 Å, and hollows of different stacking aren't told apart. Wavenumbers are with the slab held still, so by the reduced mass the stretch of a bond to one of its atoms is too low, by up to about half where that atom is much the lighter.", "search": "The learned potential PET-MAD relaxed 32 starts, which were made by docking it at random sites. Another learned potential relaxed 48 more starts. DFT relaxed 2 of the proposed structures.", "known_errors": ["Against 9 binding energies of H, O and small molecules on Ru, Rh and Ir, derived from measurements, the mean absolute error was 0.33 eV (29% of the mean size) in rev-vdW-DF2, 0.49 (43%) in r²SCAN+rVV10, 0.33 (29%) in optB88-vdW and 0.29 (25%) in RPBE. In rev-vdW-DF2, all of them were too strong. RPBE's error is mostly that of NH₃ and two alkanes, which it binds too weakly or not at all. In rev-vdW-DF2, 7 differences between them of over 0.2 eV (0.61 on average) were 25% off, and 100% had the right sign. So rev-vdW-DF2 missed our pass mark (0.2 eV and 25%, with differences under 50% off and 85% right in sign). Trends between faces are barely tested. No measured case had a halogen, a precursor or a large ligand, or was on Mo or a compound.", "A random 75 early fragments were searched again, about three times as hard and from another seed. In rev-vdW-DF2 that found a state over 0.1 eV lower (3% of a mean formation energy) in 6 of them, by at most 0.8 eV. The larger ones among them had had about 50 to 65 starts on PET-MAD, where later ones have 112."], "formation_energy_eV": {"reaction": "CH4(g) → C* + 2 H2(g)", "rev-vdW-DF2": 1.24, "r²SCAN+rVV10": 1.34, "optB88-vdW": 1.18, "RPBE": 1.64, "range": "0.46 eV, 34% of their mean size (0.16 eV without RPBE)", "signs": "agree"}, "in_rev-vdW-DF2": {"bonded": "C to 2 Al and 2 Ti", "bonds_to_the_slab_Å": {"C1–Ti(s)": [1.97, 1.97], "C1–Al(s)": [2.01, 2.01]}, "bader_charge_e": -2.17, "work_function_eV": {"clean": 4.29, "with_it": 4.26}, "d_band_centre_of_the_bonded_atoms_when_clean_eV": 1.13, "largest_move_of_a_slab_atom_Å": 0.1, "wavenumbers_cm-1": "494 507 596", "poses_and_their_eV_above_it_on_the_structures_mesh": [["C to 2 Al and 2 Ti", 0.0], ["C to 4 Al and 2 Ti", 0.45]], "structure_Å": "C1 0.00 0.00 0.02; Ti(s) 0.00 -1.49 -1.27; Ti(s) 0.00 1.49 -1.27; Al(s) -2.01 0.01 0.09; Al(s) 2.01 -0.01 0.09"}, "run_times": ["a search for a fragment's poses with the learned potential PET-MAD (85 atoms): 102 s on 16 vCPUs (AMD EPYC).", "relaxations with a learned potential, and not DFT (85 atoms): 4 s on one shared H100.", "rev-vdW-DF2 relaxation of a slab, 3 runs (84 to 85 atoms): 24 to 38 s each on 16 vCPUs (AMD EPYC).", "rev-vdW-DF2 single point on a slab, with a search for lower electronic states, 3 runs (84 to 85 atoms): 16 to 553 s each on 16 vCPUs (AMD EPYC).", "r²SCAN+rVV10 single point on a slab, with a search for lower electronic states, 2 runs (84 to 85 atoms): 80 to 109 s each on 16 vCPUs (AMD EPYC).", "optB88-vdW single point on a slab, with a search for lower electronic states, 2 runs (84 to 85 atoms): 35 to 39 s each on 16 vCPUs (AMD EPYC).", "RPBE single point on a slab, with a search for lower electronic states, 2 runs (84 to 85 atoms): 23 to 117 s each on 16 vCPUs (AMD EPYC, Intel Xeon).", "rev-vdW-DF2 force constants of an adsorbate by finite differences in the DFT code (85 atoms): 293 s on 16 vCPUs (Intel Xeon)."]}